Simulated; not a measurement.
{"formula": "Y8PtP3Se4", "space_group": "R-3m", "property": "relaxed structure and formation energy", "method": {"name": "r²SCAN", "program": "dft", "known_error": "On compounds other than oxides and halides in our tests, it missed measured formation enthalpies by 0.06 eV per atom and volumes by 1.6% on average. Its competing phases and elements may have used any of our builds. Put on one zero, their energies agreed within 0.13 meV per atom in nine of ten, but about one magnetic run in fifty ended in another state."}, "notes": ["A learned potential took the relaxation's first steps, and DFT finished it. No distortion of lower symmetry was looked for, except any that an order of spins or orbitals brings, so the crystal may be unstable against one.", "The values with spin–orbit coupling rest on a further run, with no atom moved. All the others leave it out.", "The hull is built from a list of measured and predicted phases of these elements, in the same method. Most of those were relaxed by a learned potential and then loosely by DFT, which in a few left the potential's cell as it was.", "In our tests the cohesive energies of 22 transition metals missed by 0.4 eV per atom on average, and a compound carries its elements' errors in proportion.", "The states at the Fermi level are averaged over about 0.1 eV.", "A label such as Y1 counts that element's sites, in the structure's order.", "Our list of phases has no other structure of this formula, so none was compared."], "structure": {"cell": {"a": 8.091, "c": 20.094}, "sites": [["Y", "6c", 0, 0, 0.2571], ["Y", "18h", 0.1663, 0.8337, 0.5891], ["Pt", "3a", 0, 0, 0], ["P", "9e", 0.5, 0, 0], ["Se", "3b", 0, 0, 0.5], ["Se", "9d", 0.5, 0, 0.5]], "relaxed_in": "r²SCAN", "before_relaxation": {"source": "a calculated one from the Alexandria database", "space_group": "R-3m", "cell": {"a": 8.115, "c": 20.113}, "sites": [["Y", "6c", 0, 0, 0.2573], ["Y", "18h", 0.1653, 0.8347, 0.5891], ["Pt", "3a", 0, 0, 0], ["P", "9e", 0.5, 0, 0], ["Se", "3b", 0, 0, 0.5], ["Se", "9d", 0.5, 0, 0.5]]}}, "values": {"formation_energy_eV_per_atom": -1.924, "energy_above_hull_meV_per_atom": 40, "cohesive_energy_eV_per_atom": 5.61, "band_gap_eV": 0.0, "states_at_fermi_level_per_eV_per_atom": 0.58, "unenhanced_sommerfeld_coefficient_mJ_per_K2_per_mol_of_atoms": 1.37, "density_g_per_cm3": 5.75, "volume_Å3_per_atom": 23.74, "magnetic_order": "none", "formation_energy_with_spin_orbit_eV_per_atom": -1.924, "band_gap_with_spin_orbit_eV": 0.0, "states_at_fermi_level_with_spin_orbit_per_eV_per_atom": 0.47, "dimensions_of_bonding": 3, "is_polar": false, "nearest_neighbours_Å": {"Y–P": 2.79, "Y–Pt": 2.81, "Y–Se": 2.94}, "neighbours": {"Y1": "3 P at 2.79 Å and 3 Se at 2.96 Å [YP₃Se₃ octahedron, angles 86 to 93°]", "Y2": "2 P at 2.81 Å, 1 Pt at 2.81 Å and 3 Se (1 at 2.94 and 2 at 2.95 Å)", "Pt": "6 Y at 2.81 Å [octahedron]", "P": "6 Y (2 at 2.79 and 4 at 2.81 Å)", "Se1": "6 Y at 2.94 Å", "Se2": "6 Y (4 at 2.95 and 2 at 2.96 Å)"}, "shortest_distances_of_other_pairs_Å": {"Y–Y": 3.87}, "lowest_mixture_of_other_formulas": [{"formula": "Y2PSe", "space_group": "R-3m", "share_of_atoms": 0.75, "formation_energy_eV_per_atom": -2.048, "structure_is_by_analogy": true}, {"formula": "Y6PtSe5", "space_group": "C2/m", "share_of_atoms": 0.15, "formation_energy_eV_per_atom": -1.953, "structure_is_from": "Alexandria"}, {"formula": "YPt", "space_group": "Pnma", "share_of_atoms": 0.1, "formation_energy_eV_per_atom": -1.351, "structure_is_from": "the Materials Project"}], "energy_above_that_mixture_meV_per_atom": 40}, "notes_on_the_results": {"notes": ["Through its 3 P and 3 Se, Y1 shares edges with 12 Y, and corners with 6 Y (Y–P/Se–Y 180°). Through its 2 P and 3 Se, Y2 shares edges with 8 Y, and corners with 9 Y (Y–P/Se–Y 87 to 180°). That count leaves out Pt.", "The formation energy is relative to hcp Y (ferromagnetic in r²SCAN, unlike the real metal; the moments lower that metal by about 40 meV per Y atom), fcc Pt, black P (measured enthalpies usually start from red P or else from white P, which lies higher) and trigonal Se.", "No lower state came from starting with parallel or opposed spins."]}, "run_times": {"relaxation_and_ground_state": ["The learned potential PET-MAD, first guess at the structure, which DFT may not use (16 atoms): 12 s on 4 vCPUs (Intel Xeon).", "r²SCAN single point, 3 runs (16 atoms): from 13 s (108 k-points, light settings) to 16 s (3×3×3 k-mesh, spin-polarised) on 4 vCPUs (AMD EPYC), summing to 42 s.", "r²SCAN single point, 9 runs: from 9 s to 22 s (both of those: 16 atoms, 108 k-points, spin-polarised, light settings) on 16 vCPUs (AMD EPYC), summing to 2.3 min.", "r²SCAN relaxation (16 atoms, 5×5×5 k-mesh, 5 steps): 9 s on 16 vCPUs (AMD EPYC).", "r²SCAN single point with band energies (16 atoms, 5×5×5 k-mesh, bands at 65 k-points): 18 s on 16 vCPUs (AMD EPYC).", "r²SCAN single point with density of states (16 atoms, 4×4×4 k-mesh, 8×8×8 k-mesh for the density of states): 12 s on 16 vCPUs (AMD EPYC).", "r²SCAN+SOC single point with density of states (16 atoms, 4×4×4 k-mesh, 8×8×8 k-mesh for the density of states): 25 s on 16 vCPUs (AMD EPYC).", "Together these used 57 vCPU-minutes."]}}